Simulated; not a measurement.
{"formula": "CoMn3O8", "space_group": "R-3m", "property": "effective masses", "method": {"name": "r²SCAN+U without spin–orbit coupling or phonons, as the bare bands' conductivity masses, averaged over each edge's carriers at 300 K", "program": "The DFT code and BoltzTraP2 26.3.1"}, "notes": ["A carrier's mass is the harmonic mean over directions.", "The distance to the next band is the least at one k-point, among the states within 0.1 eV of the edge.", "A density-of-states mass is that of one band with both spins which would hold as many carriers.", "The moments are held in their order, which a real crystal may have lost at 300 K. Another order, even of nearly the same energy, can halve or double a heavy mass.", "These masses can depend strongly on the U, and with the same U two codes differed by a quarter in one of our tests. Real carriers in such a crystal may hop as small polarons, which are left out.", "Coordinates of k are in the reciprocal axes of the conventional cell.", "The remaining notes are on the crystal's structure and ground state.", "In our tests on oxides, the gap in r²SCAN with a U missed measured ones by 0.5 eV on average, and was about as often too wide as too narrow.", "r²SCAN+U can choose the wrong magnetic order, or give one to a crystal that really has none."], "caution": "Some of these results are doubtful; see the notes after them.", "values": {"electron_mass_mₑ": 4.0, "electron_masses_by_direction_mₑ": {"in the ab plane": 4.6, "along c": 3.1}, "electron_density_of_states_mass_mₑ": 2.2, "effective_density_of_conduction_states_at_300_K_per_cm3": 8.3e+19, "conduction_bottom_at": "Γ", "distance_to_the_next_conduction_band_of_its_spin_eV": 0.84, "distance_to_the_conduction_bottom_of_the_other_spin_eV": 0.26, "hole_mass_mₑ": 6.3, "hole_masses_by_direction_mₑ": {"in the ab plane": 5.2, "along c": 10}, "hole_density_of_states_mass_mₑ": 14, "effective_density_of_valence_states_at_300_K_per_cm3": 1.3e+21, "valence_top_at": "near k = (0.28, 0.28, 0)", "distance_to_the_next_valence_band_of_its_spin_eV": 0.0, "distance_to_the_valence_top_of_the_other_spin_eV": 0.11}, "structure": {"cell": {"a": 5.716, "c": 13.692}, "sites": [["Co", "3a", 0, 0, 0], ["Mn", "9d", 0.5, 0, 0.5], ["O", "6c", 0, 0, 0.2367], ["O", "18h", 0.1468, 0.8532, 0.0869]], "relaxed_in": "r²SCAN+U (U = 2.3 eV on Co and 1.7 eV on Mn)", "starting_structure": "a calculated one from the Alexandria database"}, "ground_state": {"method": "r²SCAN+U", "program": "dft", "energy_above_hull_meV_per_atom": 117, "magnetic_order": "ferromagnetic"}, "notes_on_the_results": {"notes": ["The gap of these bands, 1.59 eV, is well under HSE06's, 2.65, but HSE06 can overstate the gaps of such compounds, so either may be the nearer.", "The remaining notes are on the crystal's structure and ground state.", "Another structure of this formula, one from the Materials Project in space group R-3m too but with its atoms arranged differently, lies 25 meV per atom below the crystal."], "on_the_method": {"known_error": "We have no test on magnets or on bands as narrow as its electrons' and holes', whose masses depend strongly on the functional and the U, and whose real carriers often hop as small polarons."}}, "run_times": {"this_property": ["r²SCAN+U single point with band energies, 6 runs (12 atoms, 400 k-points, spin-polarised): from 11 s (bands at 49 k-points) to 29 s (bands at 320 k-points) on 16 vCPUs (AMD EPYC), summing to 2.0 min.", "r²SCAN+U single point with band energies (12 atoms, 400 k-points, bands at 1 k-point, spin-polarised): 20 s on 4 vCPUs (AMD EPYC).", "BoltzTraP2, band interpolation and Boltzmann transport (12 atoms, 11 bands, 685 irreducible k-points): 34 s on 4 vCPUs (Intel Xeon).", "Together these used 35 vCPU-minutes."]}}